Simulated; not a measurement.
{"formula": "GaAlSb2", "space_group": "R3m", "property": "point defect", "of": {"defect": "Sb vacancy", "site": ["Sb", "3a", 0, 0, 0.6253]}, "method": {"name": "HSE06 supercell at one k-point, with the atoms held where r²SCAN+rVV10 left them after a search in PBEsol, and corrected for its size", "program": "VASP 6.6.1, with our DFT code for the band gap and the permittivities, and pydefect 0.10.1 for the correction", "known_error": "Seven anion vacancies' levels were 0.5 eV from measured ones on average."}, "notes": ["Charges from +3 to −3 were calculated, in a supercell of 48 atoms whose images lie 11.5 Å apart. There, at one mean-value k-point, away from Γ, VASP relaxed 22 defect structures with PBEsol, and then, with r²SCAN+rVV10, the best at each charge that the defect held. A relaxation stops, often at its first step in the second functional, once it is predicted to gain under 4 meV more in the first or 8 meV in the second, and that gain is counted. One that runs out of steps may have up to 50 meV left. The size correction (after Kumagai and Oba) uses a static permittivity of 13.6 to 13.8 by axis. Of two sites it is on the one that is lowest at a charge of +3, by 0.29 eV in PBEsol. Its other charges were started only there, and on another site its levels may differ.", "Only the nearest neighbours are listed, so longer bonds may be left out.", "The remaining notes are on the crystal's structure and ground state.", "Without spin–orbit coupling, a narrow gap in r²SCAN+rVV10 of a compound of Sb, Te, Hg or Tl can be too wide as well as too narrow.", "With spin–orbit coupling a gap in r²SCAN+rVV10 is usually too narrow, so it needn't be nearer the real one than the gap without."], "caution": "Some of these results are doubtful; see the notes after them.", "values": {"host_band_gap_eV": 1.05, "stable_charges": [3, 1, -1, -2, -3], "transition_levels": [{"charges": "+3/+1", "above_valence_band_eV": 0.09, "below_conduction_band_eV": 0.96}, {"charges": "+1/-1", "above_valence_band_eV": 0.45, "below_conduction_band_eV": 0.6}, {"charges": "-1/-2", "above_valence_band_eV": null, "below_conduction_band_eV": null}, {"charges": "-2/-3", "above_valence_band_eV": null, "below_conduction_band_eV": null}]}, "structure": {"cell": {"a": 4.338, "c": 21.234}, "sites": [["Ga", "3a", 0, 0, 0], ["Al", "3a", 0, 0, 0.4997], ["Sb", "3a", 0, 0, 0.1246], ["Sb", "3a", 0, 0, 0.6253]], "relaxed_in": "r²SCAN+rVV10", "starting_structure": "a calculated one from the Materials Project"}, "ground_state": {"method": "r²SCAN+rVV10", "program": "our DFT code", "energy_above_hull_meV_per_atom": 3, "magnetic_order": "none"}, "notes_on_the_results": {"notes": ["VASP then ran HSE06 on six of the defect's structures and on the perfect cell, with the atoms held. Those are the states that were stable in r²SCAN or might become so, and the hybrid hasn't tested any other charge. The valence-band top is the perfect cell's highest level, moved by r²SCAN's step from its k-point to the true top, and the gap of 1.0 eV is HSE06's by our DFT code. These values leave out spin–orbit coupling, which narrows the ground state's gap by 0.21 eV.", "A carrier is widely spread in the hybrid. In so small a cell its exchange with itself and the size correction then make its level too deep, so that isn't settled. In our tests such acceptors came out 0.15 to 0.35 eV deeper than measured.", "As the Fermi level rises through the gap, the defect's charge goes from +3 to +1, then −1, then −2, then −3. (+3/+1) lies 0.09 eV above the valence-band top and 0.96 eV below the conduction-band bottom. It takes more than one electron at once (negative U), and there the charge +2 lies 0.15 eV higher. (+1/−1) lies 0.45 eV above the valence-band top and 0.60 eV below the conduction-band bottom. It takes more than one electron at once (negative U), and there the charge 0 lies 0.43 eV higher by a hydrogen-like estimate. (−1/−2) isn't settled, and came out 0.81 eV above the valence-band top and 0.24 eV below the conduction-band bottom. (−2/−3) isn't settled, and came out 0.83 eV above the valence-band top and 0.22 eV below the conduction-band bottom.", "Counting from the valence-band top, the study from r²SCAN+rVV10's energies, in the same gap, has (+1/−1) at 0.37 eV; (−1/−2) at 0.54 eV; (−2/−3) at 0.63 eV. Not all of that study's levels are settled.", "At a charge of +3, its 3 nearest Ga (at first 2.65 Å away) move about 0.55 Å outwards, and its nearest Al (at first 2.67 Å away) moves about 0.55 Å outwards. At a charge of +1, its 3 nearest Ga (at first 2.65 Å away) move by up to 0.5 Å outwards and 0.5 Å inwards, and its nearest Al (at first 2.67 Å away) moves about 0.55 Å inwards. At a charge of −1, one Al atom nearby moves 1.1 Å towards the site, and then has 3 Ga at 2.81 to 3.21 Å and 3 Sb at 2.83 to 2.94 Å. At a charge of −2, with one unpaired electron, one Al atom nearby moves 1.5 Å towards the site, and then has 3 Ga at 2.68 to 2.77 Å and 3 Sb at 3.06 to 3.10 Å. At a charge of −3, one Al atom nearby moves 1.7 Å towards the site, and then has 3 Ga at 2.62 Å.", "At a charge of −2 a carrier has a wide orbital, which in so small a cell gains up to 0.09 eV too much by exchange with itself, so it may be bound that much less.", "That near the valence-band top, and at so high a charge, (+3/+1) may not lie in the gap at all, given the error of the correction for the cell's size. That near the conduction-band bottom, and at so high a charge, (−1/−2) and (−2/−3) may not lie in the gap at all, given the error of the correction for the cell's size."]}, "run_times": {"this_property": ["Our DFT code, r²SCAN single point, 2 runs (4 atoms): 5 s (108 k-points) and 8 s (392 k-points) on 4 vCPUs (AMD EPYC).", "Our DFT code, r²SCAN single point with band energies, 4 runs (4 atoms, 196 k-points): from 6 s (bands at 4 k-points) to 12 s (bands at 98 k-points) on 4 vCPUs, summing to 32 s.", "Our DFT code, HSE06 single point with band energies (4 atoms, 108 k-points, bands at 1 k-point): 20 s on 16 vCPUs (AMD EPYC).", "Our DFT code, r²SCAN DFPT Γ-point phonons, permittivity and Born charges with their ground state (4 atoms, 392 k-points, further k-points of its own for the field's response): 2.6 min on 4 vCPUs (Intel Xeon 6975P-C).", "pydefect, finite-size charge corrections, 31 runs: 2 to 3 s each on 4 vCPUs, summing to 67 s.", "Its runs, timed or not, include those on the perfect crystal, and the semilocal search for the defect's structures."]}}